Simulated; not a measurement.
{"formula": "ZnAlAsSe", "space_group": "R3m", "property": "lattice thermal conductivity", "of": {"temperature_K": 300}, "method": {"name": "the phonons' Boltzmann equation with three-phonon, four-phonon and isotope scattering, and wave-like tunnelling between branches, on forces from r²SCAN", "program": "The DFT code, phono3py 4.13 and FourPhonon 1.3, with our own scripts for the force constants", "known_error": "In our test of r²SCAN near 300 K on 44 crystals that are bonded in three dimensions, it lay typically 13% above single crystals' measured values and 50% above polycrystals', and one in ten was off by a factor of 2."}, "notes": ["The crystal is taken as perfectly ordered, and any mixing of its elements on one kind of site, as in a solid solution, would usually lower the conductivity, and greatly if their masses differ widely.", "The conductivity is a mean over directions, for the perfect lattice as it is at 0 K, whether or not that survives to this temperature.", "The force constants were fitted to the forces in 150 randomly displaced supercells, with Born charges found by perturbation theory with r²SCAN.", "The strongest bonds set the cubic forces' share, which says little of a loosely held atom.", "The carriers' medians are weighted by the heat that each mode carries, and that of the free path needn't be the product of the other two. These medians follow whichever modes still carry the heat, so more scattering can raise them.", "Branches are counted from the lowest at each wavevector.", "The phonons' mesh has 3,249 wavevectors, and a listed mode's share of the heat is that of all its equivalent wavevectors together. The modes nearest Γ also stand for the longer waves that the mesh misses, so their shares, and those of the lowest frequencies, depend on the mesh.", "The grains' walls are taken to scatter every phonon. The values by axis within one grain have the bulk crystal's tunnelling.", "Wavevectors q are in the reciprocal axes of the conventional cell.", "The remaining notes are on the crystal's structure and ground state.", "The gap in r²SCAN is typically 20 to 30% too narrow, by our tests."], "values": {"conductivity_W_per_m_K": 18, "conductivity_by_axis_W_per_m_K": {"a": 19, "b": 19, "c": 16}, "isotopically_pure_conductivity_W_per_m_K": 19, "conductivity_in_100_nm_grains_W_per_m_K": 8.8, "conductivity_by_axis_within_one_100_nm_grain_W_per_m_K": {"a": 10, "b": 10, "c": 6.2}, "frequency_below_which_heat_is_carried_in_100_nm_grains_cm-1": {"50%": 77, "90%": 157}, "percent_of_heat_by_the_lowest_three_branches_in_100_nm_grains": 60, "lattice_thermal_diffusivity_mm2_per_s": 11, "isochoric_heat_capacity_MJ_per_m3_K": 1.66, "heat_carriers": {"median_free_path_nm": 95, "median_speed_km_per_s": 2.5, "median_lifetime_ps": 40, "percent_of_heat_capacity_that_carries_half_the_heat": 1.9}, "frequency_below_which_heat_is_carried_cm-1": {"50%": 57, "90%": 122}, "percent_of_heat_by_frequency_cm-1": {"0 to 20": 8, "20 to 40": 27, "40 to 60": 17, "60 to 80": 19, "80 to 100": 11, "100 to 120": 7, "120 to 140": 4, "140 to 160": 2, "over 160": 5}, "percent_of_heat_by_branch": {"1": 27, "2": 27, "3": 22, "4": 10, "5": 10, "6": 2, "7 to 12": 3}, "modes_that_carry_the_most_heat": [{"branch": 2, "at": "q = (1/19, 0, 0)", "equivalent_wavevectors": 6, "frequency_cm-1": 15, "speed_km_per_s": 3.0, "lifetime_ps": 490, "percent_of_heat": 3.4}, {"branch": 1, "at": "q = (1/19, 0, 1/3)", "equivalent_wavevectors": 6, "frequency_cm-1": 23, "speed_km_per_s": 3.0, "lifetime_ps": 440, "percent_of_heat": 3.0}, {"branch": 3, "at": "q = (1/19, 0, 0)", "equivalent_wavevectors": 6, "frequency_cm-1": 27, "speed_km_per_s": 5.2, "lifetime_ps": 140, "percent_of_heat": 3.0}, {"branch": 1, "at": "q = (0, 1/19, 1/3)", "equivalent_wavevectors": 6, "frequency_cm-1": 18, "speed_km_per_s": 2.3, "lifetime_ps": 570, "percent_of_heat": 2.2}, {"branch": 3, "at": "q = (1/19, 0, 1/3)", "equivalent_wavevectors": 6, "frequency_cm-1": 37, "speed_km_per_s": 4.8, "lifetime_ps": 120, "percent_of_heat": 2.2}, {"branch": 2, "at": "q = (1/19, 1/19, 1/3)", "equivalent_wavevectors": 12, "frequency_cm-1": 30, "speed_km_per_s": 2.8, "lifetime_ps": 180, "percent_of_heat": 1.7}, {"branch": 3, "at": "q = (0, 0, 1/3)", "equivalent_wavevectors": 2, "frequency_cm-1": 31, "speed_km_per_s": 5.5, "lifetime_ps": 150, "percent_of_heat": 1.6}, {"branch": 3, "at": "q = (0, 1/19, 1/3)", "equivalent_wavevectors": 6, "frequency_cm-1": 39, "speed_km_per_s": 4.9, "lifetime_ps": 77, "percent_of_heat": 1.4}], "heat_capacity_weighted_anharmonic_linewidth_percent_of_frequency": 0.68, "cubic_forces_at_classical_thermal_displacements_percent_of_harmonic": 18, "four_phonon_percent_of_heat_carrying_phonons_scattering": 11, "tunnelling_percent_of_conductivity": 0}, "structure": {"cell": {"a": 4.011, "c": 19.629}, "sites": [["Zn", "3a", 0, 0, 0], ["Al", "3a", 0, 0, 0.496], ["As", "3a", 0, 0, 0.1234], ["Se", "3a", 0, 0, 0.6205]], "relaxed_in": "r²SCAN", "starting_structure": "a calculated one, made by putting other elements into a structure from the Materials Project or the Crystallography Open Database and relaxing it with the learned potential PET-OMat"}, "ground_state": {"method": "r²SCAN", "program": "dft", "energy_above_hull_meV_per_atom": 1, "magnetic_order": "none"}, "notes_on_the_results": {"notes": ["The conductivity would be 14% higher without four-phonon scattering, and 2% lower in the relaxation-time approximation.", "Our own correction for the longest sound waves, which phono3py's mesh samples poorly, gives 9% of the conductivity.", "By the fitted force constants, the lowest optical mode at Γ is 67 cm⁻¹, moving the atoms mostly perpendicular to c, with 43% of its kinetic energy on As, 24% on Zn, 18% on Se and 15% on Al; and the lowest mode of the waves that double the cell, at q = (0, 0, 3/2), is 49 cm⁻¹, moving the atoms mostly perpendicular to c, with 50% of its kinetic energy on Zn and 49% on Se.", "A separate calculation of its harmonic spectrum, by frozen waves, found no imaginary mode at its own wavevectors."]}, "run_times": {"this_property": ["Drawing of randomly displaced supercells: 2 s on 4 vCPUs (AMD EPYC).", "r²SCAN single point, 20 runs: from 9 s (32 atoms, 12 k-points) to 20 s (32 atoms, 24 k-points) on 16 vCPUs (AMD EPYC), summing to 4.5 min.", "r²SCAN single point, 134 runs: from 9 s (16 atoms, 2×2×2 k-mesh) to 32 s (28 atoms, 12 k-points) on 4 vCPUs (AMD EPYC), summing to 45 min.", "r²SCAN DFPT permittivity and Born charges with their ground state (4 atoms, 196 k-points, further k-points of its own for the field's response): 26 s on 4 vCPUs (Intel Xeon 6975P-C).", "phono3py and FourPhonon, phonon Boltzmann transport with three-phonon scattering and randomly sampled four-phonon processes, after a fit of force constants to given forces (4 atoms, 3,249 three-phonon q-points): 2.0 min on 16 vCPUs (AMD EPYC).", "Together these used 4.8 vCPU-hours."]}}